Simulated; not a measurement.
{"formula": "LaIrSb", "space_group": "P-62m", "property": "orbital make-up of the electronic states", "method": {"name": "r²SCAN, with Löwdin's projections of the states", "program": "our DFT code", "known_error": "In our tests on 61 crystals, our DFT code and VASP agreed within 0.05 eV on a centre and 1 point on a share nine times in ten, but another choice of orbitals often changes a share by 10 to 60% of itself, and typically moves a centre by 0.1 eV, or by 0.3 for an early metal's d and 0.7 for a metal's p."}, "notes": ["Our DFT code projects the states on free atoms' orbitals, made orthogonal by Löwdin's method, and our own script averages over energy, so counts and shares are approximate.", "A shell's centre is the mean energy of the middle 80% of its filled states, over all its element's atoms, and its marks are the means around their 10% and 90% points. Its count includes its share of the bonds, so a formally empty shell has one too.", "Energies are from the Fermi level, and states are counted down to −12 eV, or −17 for La 5d, Sb 5s and Sb 5p. A shell may have gaps between its marks, so its centre is a mean and needn't be a level. Weight in a distant band can pull a mark far out, and the centre too.", "Densities of states are of both spins, and are converged to about 5%, except beside narrow peaks and in dips. Those at the Fermi level are averaged over about 0.1 eV, so beside a steep edge they take in its tail.", "The rest of the states lies in shells that aren't named, such as most elements' outer s, or in no orbital, as between the atoms. Most metals' empty p shells aren't projected on, so their neighbours' counts and shares take in part of that weight.", "The d shell of La is wide enough to take in part of the neighbours' states, so its weight in the filled states and at the Fermi level can be too high.", "The f shell of La is empty in the free atom, so its count is mixed in from other states, and its weight in the filled states and at the Fermi level depends much on the projection.", "These states are calculated without spin–orbit coupling, which would split Ir 5d and Sb 5p."], "caution": "The crystal's structure or ground state is in some doubt; see the notes after the results.", "structure": {"cell": {"a": 7.542, "c": 4.238}, "sites": [["La", "3f", 0.4068, 0, 0], ["Ir", "1a", 0, 0, 0], ["Ir", "2d", "1/3", "2/3", 0.5], ["Sb", "3g", 0.739, 0, 0.5]], "relaxed_in": "r²SCAN", "starting_structure": "a calculated one from the Open Quantum Materials Database"}, "values": {"filled_shells": {"La 5d": {"electrons_per_atom": 2.2, "centre_eV": -3.14, "lower_mark_eV": null, "upper_mark_eV": -0.8}, "La 4f": {"electrons_per_atom": 0.2, "centre_eV": -2.23, "lower_mark_eV": -4.4, "upper_mark_eV": -0.5}, "Ir 5d": {"electrons_per_atom": 8.1, "centre_eV": -2.79, "lower_mark_eV": -4.5, "upper_mark_eV": -1.4}, "Sb 5s": {"electrons_per_atom": 1.5, "centre_eV": -10.32, "lower_mark_eV": -11.4, "upper_mark_eV": -6.4}, "Sb 5p": {"electrons_per_atom": 3.3, "centre_eV": -3.94, "lower_mark_eV": -5.8, "upper_mark_eV": -1.3}}, "states_at_the_fermi_level_per_eV_per_atom": 0.69, "mean_states_per_eV_per_atom_in_ranges_from_the_fermi_level": {"−1.5 to 0 eV": 0.44, "−0.3 to 0 eV": 0.34, "0 to 0.3 eV": 0.74, "0 to 1.5 eV": 0.68}, "shares_at_the_fermi_level_percent": {"Ir 5d": 33, "La 5d": 25, "Sb 5p": 24, "Sb 5s": 4, "La 4f": 4, "the rest": 10}, "states_at_the_fermi_level_per_eV_per_atom_of_its_element": {"La 5d": 0.52, "La 4f": 0.078, "Ir 5d": 0.68, "Sb 5s": 0.092, "Sb 5p": 0.48}}, "ground_state": {"method": "r²SCAN", "program": "our DFT code", "energy_above_hull_meV_per_atom": 108, "magnetic_order": "none"}, "notes_on_the_results": {"notes": ["Part of La 5d lies far down, among the s bands, which pull its lower mark down to −7.5 eV, so that isn't given as a value.", "Within 1.5 eV of the Fermi level the density of states, per eV and atom and averaged over about 0.1 eV, is highest (0.95) at +1.10 eV. Within 1.5 eV of the Fermi level it is lowest (0.23) at −0.25 eV.", "The remaining notes are on the crystal's structure and ground state.", "Another structure of this formula, one from the Materials Project in space group Pnma, lies 66 meV per atom below the crystal."]}, "run_times": {"this_property": ["Our DFT code, r²SCAN single point with density of states (9 atoms, 324 k-points, 1,600-point k-mesh for the density of states): 41 s on 16 vCPUs (Intel Xeon)."]}}